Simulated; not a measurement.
{"formula": "RuSe2", "space_group": "Pa-3", "property": "relaxed structure and ground state", "method": {"name": "r²SCAN+D3", "program": "dft", "in_general": "The crystal is relaxed with density functional theory in a plane-wave PAW code, using r²SCAN+D3, with spin. That is r²SCAN, a meta-GGA functional, with the D3(BJ) correction for dispersion forces. DFT starts from a learned potential's guess (PET-MAD or PET-OMat) where that lies near the starting structure, and from the starting structure too where the guess goes far. A few collinear magnetic orders are tried wherever a moment survives, and the relaxation keeps the starting symmetry unless such an order lowers it. All this is at 0 K, for perfectly ordered crystals, without zero-point energy, spin–orbit coupling or a Hubbard U. D3 adds an attraction between pairs of atoms, whose strength goes by their elements and their numbers of neighbours. It is used with Becke–Johnson damping and without its three-body term. D4 has one, but its pair terms differ too, since they depend on charges and have other fitted numbers. In the binding between layers, chains or molecules, that difference outweighed the triples in about half of 38 crystals that we compared. For some elements the pairs' strength can change abruptly with the number of neighbours, which put steps of up to 75 meV per atom in the energies of their measured crystals as we scaled the cells. Such steps turned up with Cr, Mn, Fe, Co, Ni, Ge, Mo, Tc, Ru, Pd, In, Sn, W, Re, Tl and Pb, though seldom with some of them."}, "notes": ["The dispersion term of r²SCAN+D3 can change abruptly with an atom's number of neighbours. As we scaled measured crystals' cells, this put steps of up to 7 meV per atom in the energies of some with Ru. We didn't check this crystal or its elements' references for such a step. One could make its cell and energy wrong."], "structure": {"cell": {"a": 5.943}, "sites": [["Ru", "4a", 0, 0, 0], ["Se", "8c", 0.3802, 0.3802, 0.3802]], "relaxed_in": "r²SCAN+D3", "starting_structure": "a measured one from the Crystallography Open Database", "before_relaxation": {"space_group": "Pa-3", "cell": {"a": 5.934}, "sites": [["Ru", "4a", 0, 0, 0], ["Se", "8c", 0.3807, 0.3807, 0.3807]]}}, "values": {"volume_Å3_per_atom": 17.49, "density_g_per_cm3": 8.2, "formation_energy_eV_per_atom": -0.558, "band_gap_eV": 0.49, "least_direct_gap_eV": 0.8, "magnetic_order": "none"}, "measured": ["Measured at an unlisted temperature: a = 5.934 Å (Lutz et al., Acta Crystallographica C, 1990; COD 9014395). The relaxed volume is 0.5% larger. In the measured cell, the relaxed fractional coordinates put every atom within 0.01 Å of its measured place."], "notes_on_the_results": {"notes": ["Relaxed RuSe₂: space group Pa-3, 12 atoms in the primitive cell, 17.49 Å³ per atom, 8.20 g/cm³", "Neighbours: Ru has 6 Se at 2.47 Å [RuSe₆ octahedron, angles 85 to 95°]. Se has 1 Se at 2.47 Å and 3 Ru at 2.47 Å.", "Formation energy: −0.558 eV per atom, from hcp Ru (space group P6_3/mmc) and trigonal Se (space group P3_121).", "Magnetism: no moments survive from a start with parallel spins.", "Band gap (r²SCAN+D3): 0.49 eV, indirect, from a point near k = (0.41, 0, 0) to Γ. The least direct gap is 0.80 eV, at Γ. Here k is in the reciprocal axes of the conventional cell."]}, "run_times": {"this_calculation": ["r²SCAN+D3 single point, 3 runs (12 atoms): from 8 s (256 k-points) to 10 s (54 k-points, spin-polarised) on 4 vCPUs, summing to 27 s.", "r²SCAN+D3 relaxation (12 atoms, 5×5×5 k-mesh, 6 steps): 10 s on 4 vCPUs (AMD EPYC).", "r²SCAN+D3 single point with band energies, 2 runs (12 atoms, 108 k-points): 9 s (bands at 15 k-points) and 10 s (bands at 66 k-points) on 4 vCPUs.", "s-dftd3, D3 dispersion energies at several volumes (12 atoms): 1 s on 4 vCPUs (Intel Xeon).", "Together these used 3.8 vCPU-minutes."]}}